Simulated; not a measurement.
{"material": "amorphous SiO₂/largely crystalline HfO₂ with an oxide layer of 75% Al and 25% La", "family": "dipole layers between amorphous silica and largely crystalline hafnia", "design": {"dopant": "Al", "codopant": "La", "share": 25}, "added_cations_1e14_per_cm2": {"Al": 5.44, "La": 1.81}, "method": "Learned potentials made this structure. NEP89 quenched the two films, and PET-MAD relaxed them, and then, with every mass set to 25 u, melted the middle of the stack at 5000 K, held it at 3200 K for 4.5 ps, cooled it to 1400 K in 9 ps and then to 100 K, and relaxed it. r²SCAN at 500 eV (PAW, Γ point, dipole correction) then relaxed it for up to 12 steps, towards 0.12 eV/Å. Atoms tagged 0 stayed where the potentials put them, and those tagged 2 moved as one body. The undoped stacks' and crystalline oxides' values were calculated beforehand in the DFT code, with the same PAW files. A threshold shift is the vacuum step of a blank, which is the same stack with a layer of HfO₂, less this stack's.", "check_against_measurements": "This method missed its check: for six elements, differences between mean shifts were 0.32 V off, where 0.25 was allowed and predicting no change gives 0.44. That supports a large change's direction, and not its size. The other quantities are unchecked. Measured with Al alone, in other stacks: +40 mV for each 10¹⁴/cm² (Suarez-Segovia et al., IEEE Electron Device Letters), and +0.12 V for 0.56 nm of its oxide (Zheng et al., IEEE Transactions on Electron Devices, 2022).", "limits": "There is no silicon channel, gate metal or fixed charge, and the layer was put at the interface by hand. The potentials have no explicit long-range electrostatics. PET-MAD's energies favour large dipoles more than r²SCAN's do, so it probably exaggerates differences between layers. The slab's free faces can set its gap. The melt's height is fixed by an assumed volume for each oxide, which the added thickness mostly repeats.", "note": "This is one small glass. Its step scatters from glass to glass by 0.6 to 1.2 V, depending on the layer, so only the mean of many is a prediction. A state's shares are as the DFT code divides it among the atoms, and another division would give other shares.", "zero_of_the_shifts": "The blank only adds HfO₂ to HfO₂, which should shift nothing, yet its vacuum step lies 0.26 ± 0.05 V from that of the stack with no layer, for an unknown cause. So the zero of these shifts is unsure by about that much, and those from the blank were mostly more negative than the measured ones. This layer's mean shift is negative from the blank and positive from the stack with no layer, so the calculation doesn't show which way it moves a threshold.", "threshold_shift_of_all_cells_V": {"mean": -0.22, "standard_error": 0.081, "cells": 126, "mean_from_the_stack_with_no_layer": 0.052}, "r2SCAN": {"vacuum_step_hafnia_less_silica_eV": 0.049, "slab_gap_eV": 3.76, "highest_filled_state_shares": {"O": 0.95, "Si": 0.0, "Hf": 0.05, "La": 0.0, "Al": 0.0}, "lowest_empty_state_shares": {"O": 0.48, "Si": 0.03, "Hf": 0.43, "La": 0.02, "Al": 0.03}, "threshold_shift_V": -1.903, "largest_force_left_eV_per_angstrom": 0.118, "dopants": {"Al": {"effective_coordination_number": 4.18, "oxygen_bond_angstrom": 1.802, "share_of_its_oxygens_on_Si": 0.41, "share_of_its_oxygens_on_Hf": 0.68}, "La": {"effective_coordination_number": 5.24, "oxygen_bond_angstrom": 2.462, "share_of_its_oxygens_on_Si": 0.17, "share_of_its_oxygens_on_Hf": 0.92}}, "Si_O_Si_bridges": 43, "oxygens_on_one_Si": 11, "O_O_bonds": 0}, "structure_from_the_learned_potentials": {"cell_angstrom": [10.5, 10.5, 29.0], "elements": "O O O O O O O O O O Si O O Si O Si O Si Si Si O O Si O Si Si O O O O O O O O O Si Si Si Si O O O O Si Si Si Si O O O O O O Si O Si Si Si O Si Si O O O Si O O O O O O O Hf O O Hf O O O Hf Hf O Hf O Hf Hf Hf Hf O Hf O O Hf O O O Hf Hf Hf O O O O O O O O O O O O Hf Hf O Hf Hf O O O Hf O O Hf O O O O O Hf O O O O O O Hf O O Hf O O O O Hf La Al O Al O O Al O O Al O O Al Al La O O O O O", "tags": "00000010100110011001011100111000000101111111001101010010101110101011111111121122221111221121212211222221111222121122121111112121212212212211222211111111111111111111", "positions_angstrom": [[5.554, 1.892, 6.375], [6.562, 4.452, 5.867], [10.26, 9.547, 7.813], [0.335, 1.472, 8.932], [4.855, 10.169, 7.74], [3.696, 0.195, 5.399], [8.838, 2.724, 12.194], [0.95, 10.071, 5.486], [1.658, 8.346, 12.37], [6.982, 8.707, 7.841], [5.445, 3.518, 6.67], [3.827, 7.318, 14.081], [1.282, 9.319, 15.078], [2.313, 3.588, 6.303], [0.058, 5.784, 8.078], [3.515, 7.537, 9.809], [2.502, 5.302, 12.683], [0.138, 5.9, 6.464], [1.889, 1.726, 8.535], [3.707, 6.45, 12.785], [4.656, 7.613, 8.645], [2.223, 6.757, 9.24], [0.159, 9.106, 16.354], [8.069, 3.818, 9.764], [2.177, 0.62, 5.859], [10.296, 10.442, 9.141], [6.42, 3.614, 11.699], [4.794, 1.163, 11.541], [9.769, 9.729, 12.744], [8.821, 9.131, 5.782], [3.919, 3.954, 6.212], [5.776, 3.847, 8.26], [0.394, 7.495, 6.114], [2.238, 0.575, 7.468], [6.264, 9.827, 5.599], [5.682, 10.233, 11.555], [7.304, 8.705, 6.227], [3.197, 1.48, 11.362], [0.84, 5.939, 9.483], [10.168, 6.819, 13.101], [8.956, 10.351, 10.098], [6.179, 5.656, 10.174], [3.186, 9.038, 10.258], [2.53, 4.294, 11.346], [7.601, 5.665, 6.31], [6.919, 4.729, 9.063], [8.643, 9.678, 11.59], [4.962, 9.391, 12.692], [7.612, 5.646, 7.932], [3.978, 6.878, 11.243], [9.173, 5.46, 5.863], [8.354, 8.035, 11.469], [2.057, 3.175, 7.851], [10.387, 9.056, 6.27], [0.809, 9.642, 10.111], [5.102, 0.3, 6.256], [5.417, 4.806, 11.311], [5.566, 8.991, 8.606], [1.348, 4.584, 10.305], [1.928, 9.422, 11.227], [8.042, 3.818, 11.394], [7.103, 7.134, 5.773], [4.008, 4.323, 10.692], [1.957, 2.213, 5.437], [9.29, 6.725, 11.72], [1.336, 4.87, 5.953], [5.819, 9.537, 10.101], [8.441, 5.344, 11.862], [2.537, 2.847, 12.097], [10.302, 6.655, 10.462], [2.894, 1.708, 9.792], [7.238, 10.46, 12.048], [8.86, 1.122, 16.873], [1.202, 2.13, 19.937], [4.023, 3.854, 14.771], [1.379, 7.237, 22.068], [7.016, 3.361, 14.324], [9.744, 1.086, 18.677], [8.379, 5.871, 23.544], [10.129, 4.572, 23.173], [4.882, 1.988, 22.072], [4.882, 5.868, 23.541], [10.197, 6.628, 18.89], [8.213, 2.593, 20.067], [2.022, 3.427, 14.516], [3.4, 5.841, 19.542], [6.627, 9.82, 23.17], [6.632, 4.575, 23.171], [1.808, 2.798, 16.46], [6.641, 7.942, 19.269], [6.628, 8.348, 21.779], [6.162, 3.618, 17.84], [1.378, 1.986, 22.073], [4.492, 2.022, 16.571], [1.378, 8.677, 23.594], [8.377, 0.619, 23.548], [10.102, 5.794, 14.977], [9.975, 2.971, 19.263], [10.127, 9.822, 23.171], [3.13, 3.098, 21.787], [10.129, 3.098, 21.785], [8.376, 8.678, 23.591], [4.883, 3.428, 23.598], [1.519, 6.944, 19.845], [4.157, 10.096, 15.32], [3.235, 0.258, 18.075], [4.8, 7.245, 19.816], [4.876, 0.619, 23.543], [10.129, 8.348, 21.781], [3.129, 8.349, 21.781], [5.786, 5.103, 16.012], [8.379, 7.236, 22.066], [2.566, 0.634, 16.055], [5.257, 2.026, 19.856], [4.878, 7.236, 22.067], [3.13, 4.572, 23.174], [8.051, 5.046, 19.031], [1.38, 5.867, 23.542], [4.751, 4.604, 20.056], [5.159, 0.892, 18.284], [10.237, 3.858, 14.27], [2.254, 1.546, 14.338], [7.686, 4.874, 17.052], [8.575, 7.558, 19.841], [8.38, 3.429, 23.598], [9.532, 6.041, 17.023], [10.126, 5.819, 21.586], [0.653, 4.678, 18.627], [8.379, 1.985, 22.073], [3.365, 4.782, 17.71], [1.378, 3.426, 23.601], [3.122, 0.57, 21.587], [7.0, 7.134, 17.473], [3.129, 5.821, 21.587], [10.125, 0.57, 21.588], [6.539, 3.825, 19.796], [4.879, 8.676, 23.594], [6.626, 0.57, 21.587], [7.869, 7.892, 15.849], [6.091, 9.68, 18.804], [1.376, 0.618, 23.546], [6.631, 5.82, 21.584], [6.632, 3.099, 21.784], [3.128, 9.823, 23.172], [1.202, 10.425, 19.32], [0.382, 8.626, 13.602], [9.955, 7.917, 15.196], [4.749, 8.796, 14.31], [1.419, 5.252, 15.706], [6.436, 8.757, 14.895], [4.667, 3.852, 16.763], [8.974, 9.526, 16.576], [8.652, 1.396, 14.886], [1.697, 4.377, 17.228], [0.429, 8.21, 17.741], [5.156, 5.464, 12.844], [8.774, 2.851, 13.94], [5.676, 4.519, 14.381], [6.114, 1.077, 14.854], [0.702, 0.147, 16.914], [8.978, 3.198, 17.226], [8.049, 5.959, 15.091], [2.293, 0.314, 11.946], [6.894, 0.947, 16.991]]}, "structure_after_r2SCAN": {"cell_angstrom": [10.5, 10.5, 29.0], "elements": "O O O O O O O O O O Si O O Si O Si O Si Si Si O O Si O Si Si O O O O O O O O O Si Si Si Si O O O O Si Si Si Si O O O O O O Si O Si Si Si O Si Si O O O Si O O O O O O O Hf O O Hf O O O Hf Hf O Hf O Hf Hf Hf Hf O Hf O O Hf O O O Hf Hf Hf O O O O O O O O O O O O Hf Hf O Hf Hf O O O Hf O O Hf O O O O O Hf O O O O O O Hf O O Hf O O O O Hf La Al O Al O O Al O O Al O O Al Al La O O O O O", "tags": "00000010100110011001011100111000000101111111001101010010101110101011111111121122221111221121212211222221111222121122121111112121212212212211222211111111111111111111", "positions_angstrom": [[5.554, 1.892, 6.375], [6.562, 4.452, 5.867], [10.26, 9.547, 7.813], [0.335, 1.472, 8.932], [4.855, 10.169, 7.74], [3.696, 0.195, 5.399], [8.803, 2.737, 12.185], [0.95, 10.071, 5.486], [1.645, 8.358, 12.362], [6.982, 8.707, 7.841], [5.445, 3.518, 6.67], [3.792, 7.335, 14.059], [1.224, 9.36, 15.042], [2.313, 3.588, 6.303], [0.058, 5.784, 8.078], [3.499, 7.557, 9.795], [2.473, 5.329, 12.641], [0.138, 5.9, 6.464], [1.889, 1.726, 8.535], [3.678, 6.474, 12.758], [4.656, 7.613, 8.645], [2.201, 6.78, 9.236], [0.08, 9.159, 16.31], [8.07, 3.822, 9.756], [2.177, 0.62, 5.859], [10.296, 10.442, 9.141], [6.388, 3.63, 11.656], [4.786, 1.177, 11.534], [9.748, 9.748, 12.702], [8.821, 9.131, 5.782], [3.919, 3.954, 6.212], [5.776, 3.847, 8.26], [0.394, 7.495, 6.114], [2.238, 0.575, 7.468], [6.264, 9.827, 5.599], [5.666, 10.244, 11.539], [7.304, 8.705, 6.227], [3.19, 1.492, 11.348], [0.824, 5.953, 9.485], [10.131, 6.862, 13.067], [8.942, 10.36, 10.072], [6.172, 5.677, 10.152], [3.17, 9.058, 10.237], [2.518, 4.311, 11.318], [7.601, 5.665, 6.31], [6.919, 4.729, 9.063], [8.616, 9.693, 11.561], [4.93, 9.383, 12.646], [7.612, 5.646, 7.932], [3.968, 6.904, 11.223], [9.173, 5.46, 5.863], [8.314, 8.054, 11.43], [2.057, 3.175, 7.851], [10.387, 9.056, 6.27], [0.801, 9.644, 10.109], [5.102, 0.3, 6.256], [5.397, 4.834, 11.285], [5.566, 8.991, 8.606], [1.326, 4.592, 10.287], [1.922, 9.435, 11.224], [8.018, 3.835, 11.385], [7.103, 7.134, 5.773], [3.99, 4.359, 10.658], [1.957, 2.213, 5.437], [9.253, 6.747, 11.695], [1.336, 4.87, 5.953], [5.818, 9.552, 10.088], [8.404, 5.368, 11.84], [2.531, 2.862, 12.051], [10.275, 6.673, 10.444], [2.908, 1.694, 9.771], [7.217, 10.476, 12.026], [8.792, 1.17, 16.834], [1.144, 2.176, 19.862], [3.964, 3.893, 14.713], [1.303, 7.283, 21.99], [6.97, 3.414, 14.289], [9.668, 1.121, 18.634], [8.302, 5.917, 23.466], [10.053, 4.618, 23.095], [4.805, 2.034, 21.993], [4.805, 5.914, 23.462], [10.112, 6.668, 18.852], [8.137, 2.643, 19.99], [1.943, 3.468, 14.497], [3.332, 5.887, 19.477], [6.551, 9.867, 23.092], [6.556, 4.621, 23.093], [1.735, 2.834, 16.432], [6.562, 7.998, 19.219], [6.551, 8.394, 21.7], [6.1, 3.659, 17.782], [1.302, 2.032, 21.995], [4.421, 2.066, 16.523], [1.302, 8.723, 23.516], [8.301, 0.665, 23.47], [10.045, 5.845, 14.963], [9.91, 3.007, 19.219], [10.051, 9.868, 23.093], [3.054, 3.144, 21.709], [10.053, 3.144, 21.707], [8.3, 8.724, 23.512], [4.806, 3.474, 23.52], [1.438, 7.0, 19.778], [4.076, 10.152, 15.236], [3.162, 0.272, 18.007], [4.721, 7.296, 19.738], [4.799, 0.665, 23.465], [10.053, 8.394, 21.703], [3.053, 8.395, 21.703], [5.709, 5.155, 15.974], [8.302, 7.282, 21.988], [2.484, 0.673, 16.013], [5.174, 2.076, 19.783], [4.802, 7.283, 21.989], [3.054, 4.618, 23.095], [7.979, 5.113, 18.976], [1.304, 5.913, 23.464], [4.679, 4.655, 19.99], [5.085, 0.936, 18.23], [10.178, 3.9, 14.24], [2.166, 1.596, 14.296], [7.615, 4.921, 17.005], [8.499, 7.618, 19.775], [8.304, 3.475, 23.52], [9.472, 6.081, 16.98], [10.05, 5.865, 21.508], [0.57, 4.717, 18.578], [8.303, 2.032, 21.995], [3.295, 4.808, 17.656], [1.302, 3.472, 23.523], [3.045, 0.616, 21.509], [6.933, 7.2, 17.418], [3.053, 5.867, 21.509], [10.048, 0.616, 21.51], [6.471, 3.886, 19.741], [4.802, 8.722, 23.516], [6.55, 0.616, 21.509], [7.796, 7.942, 15.802], [6.002, 9.728, 18.751], [1.3, 0.664, 23.467], [6.554, 5.866, 21.506], [6.556, 3.145, 21.706], [3.051, 9.87, 23.094], [1.133, 10.446, 19.274], [0.342, 8.642, 13.577], [9.91, 7.952, 15.158], [4.686, 8.83, 14.277], [1.359, 5.291, 15.678], [6.368, 8.834, 14.865], [4.597, 3.894, 16.724], [8.898, 9.574, 16.497], [8.586, 1.425, 14.844], [1.626, 4.412, 17.199], [0.332, 8.281, 17.707], [5.124, 5.488, 12.811], [8.72, 2.892, 13.928], [5.614, 4.55, 14.358], [6.057, 1.103, 14.808], [0.608, 0.209, 16.848], [8.904, 3.241, 17.161], [7.989, 6.011, 15.054], [2.286, 0.33, 11.933], [6.825, 0.977, 16.939]]}, "run_times": ["melt and quench of 2 cells with the learned potential PET-MAD, 64 runs (164 atoms): 3,128 to 5,920 s each on 4 vCPUs (AMD EPYC).", "r²SCAN relaxation, 128 runs (164 atoms): 128 to 1,549 s each on 16 vCPUs (AMD EPYC, Intel Xeon).", "HSE06 single point, 4 runs (164 atoms): 584 to 747 s each on 16 vCPUs (Intel Xeon)."]}